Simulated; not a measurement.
{"formula": "YAgZnAl", "space_group": "F-43m", "property": "Bader charges", "method": {"name": "r²SCAN, with Bader's analysis of the density", "program": "our DFT code", "known_error": "In our tests on over 100 crystals, our DFT code's and VASP's mean charges of an element differed by 0.01 e in the median, and by about 0.3 e at most, in perchlorates, where our DFT code's match a calculation with all the electrons."}, "notes": ["A Bader charge is not an oxidation state: in a salt it's usually smaller, and in an alloy it also counts how the atoms share the space.", "Our own script averages the atoms' charges, and gives any maximum of the density on a bond between two like atoms of a non-metal or metalloid to those atoms.", "Electrons between the atoms, as in an electride, count as an atom's unless the density has a maximum there."], "structure": {"cell": {"a": 6.707}, "sites": [["Y", "4a", 0, 0, 0], ["Ag", "4c", 0.25, 0.25, 0.25], ["Zn", "4d", 0.75, 0.75, 0.75], ["Al", "4b", 0.5, 0.5, 0.5]], "relaxed_in": "r²SCAN", "starting_structure": "a calculated one from the Alexandria database"}, "values": {"mean_charges_e": {"Y": 1.56, "Ag": -1.15, "Zn": -0.74, "Al": 0.33}, "mean_basin_volumes_Å3": {"Y": 15.1, "Ag": 23.5, "Zn": 20.0, "Al": 16.8}}, "ground_state": {"method": "r²SCAN", "program": "our DFT code", "energy_above_hull_meV_per_atom": 83, "magnetic_order": "none"}, "run_times": {"this_property": ["Our DFT code, r²SCAN single point with Bader charges (4 atoms, 14×14×14 k-mesh): 12 s on 4 vCPUs (AMD EPYC)."]}}